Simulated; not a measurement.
{"formula": "C9H10ClNO3S", "space_group": "P-1", "property": "band gap", "method": {"name": "HSE06, without phonons or spin–orbit coupling, but for the values that name the coupling", "program": "dft", "known_error": "In our tests on crystals of molecules or rare-gas atoms, HSE06's gap was 2 to 4.6 eV narrower than our G₀W₀'s and 3.8 narrower than one measured band gap, though 0.3 above one edge of absorption."}, "notes": ["Coordinates of k are in the reciprocal axes of the conventional cell."], "structure": {"cell": {"a": 7.267, "b": 7.343, "c": 10.415, "alpha": 92.82, "beta": 109.84, "gamma": 103.5}, "sites": [["C", "2i", -0.0069, 0.229, 0.4577], ["C", "2i", 0.0125, 0.3607, 0.6791], ["C", "2i", 0.1084, 0.3245, 0.5888], ["C", "2i", 0.1993, 0.6967, 0.3581], ["C", "2i", 0.2171, 0.8276, 0.5829], ["C", "2i", 0.2741, 0.1831, 0.9431], ["C", "2i", 0.3102, 0.7897, 0.4921], ["C", "2i", 0.3115, 0.6646, 0.2658], ["C", "2i", 0.2988, 0.0547, 0.0529], ["H", "2i", 0.0663, 0.1989, 0.3873], ["H", "2i", 0.1295, 0.3448, 0.0272], ["H", "2i", 0.2342, 0.6824, 0.1594], ["H", "2i", 0.2182, 0.9105, 0.0025], ["H", "2i", 0.272, 0.3723, 0.6231], ["H", "2i", 0.3076, 0.9028, 0.6853], ["H", "2i", 0.3314, 0.5214, 0.2639], ["H", "2i", 0.4615, 0.764, 0.3027], ["H", "2i", 0.4743, 0.8344, 0.525], ["H", "2i", 0.4596, 0.0635, 0.1005], ["O", "2i", 0.0746, 0.6104, 0.8904], ["O", "2i", 0.3345, 0.1536, 0.8505], ["O", "2i", 0.3705, 0.5639, 0.8398], ["N", "2i", 0.1838, 0.3249, 0.9508], ["S", "2i", 0.1719, 0.4863, 0.842], ["Cl", "2i", 0.2092, 0.1037, 0.1873]], "relaxed_in": "r²SCAN+rVV10", "starting_structure": "a measured one from the Crystallography Open Database"}, "values": {"band_gap_eV": 4.72, "gap_type": "indirect, but nearly direct", "valence_top_at": "zone-boundary point k = (0, 0.5, −0.5)", "conduction_bottom_at": "zone-boundary point k = (−0.5, 0.5, 0.5)", "least_direct_gap_eV": 4.73, "least_direct_gap_at": "zone-boundary point k = (−0.5, 0.5, 0.5)", "band_gap_with_spin_orbit_eV": 4.72}, "ground_state": {"method": "r²SCAN+rVV10", "program": "dft", "energy_above_hull_meV_per_atom": 267, "band_gap_eV": 3.94, "magnetic_order": "none"}, "notes_on_the_results": {"notes": ["Spin–orbit coupling doesn't change the gap in r²SCAN on this structure, and so is taken not to change HSE06's.", "The remaining notes are on the crystal's structure and ground state.", "Its volume ends 6% smaller than in the measured structure from which it began. The calculation leaves out thermal and zero-point expansion."]}, "run_times": {"this_property": ["HSE06 single point with band energies (50 atoms, 12 k-points, bands at 4 k-points): 27 s on 16 vCPUs (AMD EPYC).", "r²SCAN single point, 2 runs (50 atoms): 7 s (18 k-points) and 14 s (90 k-points) on 16 vCPUs.", "r²SCAN single point with band energies, 3 runs (50 atoms, 18 k-points): from 11 s (bands at 30 k-points) to 38 s (bands at 91 k-points) on 16 vCPUs (AMD EPYC), summing to 61 s.", "r²SCAN+SOC single point with band energies (50 atoms, 18 k-points, with a search for the band edges over many further k-points): 19 s on 16 vCPUs (Intel Xeon).", "Together these used 34 vCPU-minutes.", "Of these, the runs added for a study of the band edges with spin–orbit coupling (methods run: r²SCAN, r²SCAN+SOC) used 27 vCPU-minutes.", "A calculation may also rest on runs that weren't added for it."]}}